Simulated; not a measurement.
{"material": "amorphous Sb₄₂Te₅₈", "nominal_atomic_percent": {"Sb": 42.0, "Te": 58.0}, "how_its_cells_were_made": "A learned potential (a NEP) cooled 6 melts of about 100 atoms (starting temperature 1200 K) at 0.7 to 6.3 K/ps, under 0.3 GPa, and another, PET-MAD, annealed them. VASP, in r²SCAN+rVV10 without spin, then relaxed each glass's atoms and volume at 0 K. The melts were cooled under a load, which was chosen to bring six trial glasses near their measured densities. So fast a quench leaves more disorder than a real glass has, and the composition may really crystallise or unmix.", "cell": "Number 5 of 6. One cell's values scatter about the glass's.", "atoms_in_the_cell": {"Sb": 42, "Te": 58}, "structure": {"method": "A learned potential's quench, last relaxed in r²SCAN+rVV10 by our DFT code.", "cubic_cell_side_angstrom": 15.253, "positions_angstrom": {"Sb": [[13.93, 12.56, 0.73], [0.71, 9.63, 1.93], [8.06, 13.92, 12.92], [2.07, 12.98, 13.76], [8.89, 4.32, 1.34], [1.11, 2.6, 13.95], [11.69, 4.01, 2.24], [6.04, 4.76, 4.1], [2.97, 6.51, 0.87], [13.75, 1.28, 1.71], [4.19, 1.03, 6.48], [5.17, 15.24, 0.24], [0.78, 12.5, 2.8], [8.06, 9.71, 12.44], [8.9, 2.64, 13.18], [13.3, 15.02, 11.02], [1.72, 2.86, 9.54], [9.69, 6.4, 8.08], [10.73, 11.5, 9.31], [0.08, 6.18, 3.68], [9.65, 15.02, 4.03], [8.07, 13.55, 7.51], [0.62, 9.62, 9.54], [12.83, 9.85, 4.76], [7.74, 10.92, 4.24], [14.61, 12.75, 7.49], [10.65, 6.48, 12.1], [5.84, 5.82, 12.87], [13.3, 5.42, 0.28], [9.13, 12.17, 0.69], [6.71, 2.35, 9.71], [10.56, 1.75, 7.66], [1.81, 8.14, 13.14], [12.31, 11.08, 11.73], [6.87, 8.09, 1.45], [6.9, 9.45, 8.01], [2.8, 0.63, 2.86], [15.02, 5.68, 10.31], [3.89, 6.7, 9.39], [12.84, 4.49, 6.35], [2.53, 13.93, 9.54], [5.35, 14.92, 12.55]], "Te": [[4.19, 3.67, 8.39], [2.94, 6.82, 3.65], [5.56, 5.44, 1.01], [0.37, 4.41, 5.86], [13.03, 2.74, 8.67], [0.28, 8.89, 4.8], [3.22, 9.23, 10.96], [9.59, 9.85, 2.21], [7.04, 4.52, 6.81], [8.4, 6.65, 13.92], [15.13, 0.1, 14.78], [13.71, 12.54, 4.66], [6.8, 11.27, 14.57], [3.8, 13.98, 4.75], [8.06, 11.98, 10.64], [13.25, 10.28, 7.86], [0.88, 7.19, 8.1], [12.13, 6.35, 3.78], [7.62, 0.6, 5.93], [0.31, 3.94, 1.27], [2.18, 0.92, 11.52], [13.13, 9.89, 1.69], [11.94, 1.03, 5.34], [1.93, 11.36, 7.53], [11.84, 13.56, 12.92], [6.55, 6.81, 10.37], [5.52, 15.03, 9.16], [14.24, 7.88, 11.82], [15.18, 12.91, 10.62], [7.26, 13.3, 2.56], [8.45, 6.39, 3.28], [3.4, 2.95, 4.35], [1.51, 0.63, 7.49], [8.92, 8.68, 6.16], [0.41, 10.63, 13.94], [3.44, 12.77, 0.91], [11.84, 14.23, 1.7], [0.11, 0.42, 3.88], [3.62, 2.46, 0.09], [9.71, 4.11, 6.06], [9.72, 4.38, 10.53], [10.04, 8.49, 10.2], [11.82, 14.14, 8.76], [2.12, 5.05, 11.83], [8.22, 0.69, 0.03], [9.0, 0.73, 11.05], [4.66, 8.06, 6.98], [7.45, 2.52, 3.05], [10.08, 12.67, 5.6], [4.19, 12.37, 11.91], [11.48, 1.82, 14.21], [4.08, 8.85, 14.98], [5.72, 2.93, 12.33], [13.04, 3.87, 13.17], [5.94, 11.8, 6.68], [12.49, 6.83, 7.91], [5.41, 9.37, 3.48], [10.6, 9.95, 13.74]]}}, "density": {"method": "The volume that VASP's r²SCAN+rVV10 gave after the learned potential's quench.", "known_error": "It was about 4% under the measured density in 32 chalcogenide glasses and films.", "g_per_cm3": 5.86}, "thermal_conductivity": {"method": "Calculated by the harmonic theory of Allen and Feldman, in r²SCAN+rVV10 without spin, by our plane-wave PAW DFT code. That relaxed the cell's atoms again at its volume, to 0.003 eV/Å, and found its force constants by perturbation theory, at 300 eV and Γ. They were interpolated to 4×4×4 wavevectors, with the long-ranged forces of the Born charges. A mode's diffusivity sums its couplings to the others by the heat flux, and we gave that sum's delta function a Gaussian's standard deviation of 0.27 meV, which is four spacings of the lower half of the modes. The modes have Bose–Einstein statistics, and the structure is frozen at every temperature. Anharmonicity, the long free paths of sound waves, any electrons' heat and a film's interfaces are left out.", "known_error": "It usually reads low, and it failed its check on changes. For about 35 chalcogenide glasses and films at room temperature, it gave a median of about 0.75 of the measured value, and 0.6 to 1.15 for eight in ten. Most bulk selenides read about 0.7, as did Ge₂Sb₂Te₅, the best-measured film, while one laboratory's films and two Te-rich glasses mostly read high. It followed the changes among bulk Ge–Ga–Se glasses, but among like tellurides it did worse than assuming none. Other temperatures are unchecked, and many such glasses soften or crystallise below 600 K.", "at_300_k_w_per_m_k": 0.173, "along_x_y_and_z_at_300_k_w_per_m_k": [0.153, 0.196, 0.17], "by_temperature_w_per_m_k": {"100 K": 0.161, "150 K": 0.168, "200 K": 0.171, "250 K": 0.172, "300 K": 0.173, "400 K": 0.174, "500 K": 0.174, "600 K": 0.174}}, "dielectric_response": {"method": "Perturbation theory in r²SCAN+rVV10 by our DFT code, on one shifted k-point, with the ions' part from the harmonic modes at Γ. One soft mode can dominate that part in a cell.", "known_error": "These weren't checked against measurements, and defect levels in a quenched cell's gap can inflate them. In 99 chalcogenide cells the electronic constant was a median 6% above that of a method in VASP, and the static one 9%. In this cell, the program warned that the k-points may be too few for this response.", "electronic_dielectric_constant": 19.7, "static_dielectric_constant": 61.2, "mean_born_charges_e": {"Sb": 3.25, "Te": -2.35}}, "notes_on_the_results": {"remarks": ["5 of the 6 melts showed Bragg peaks at first, and ended amorphous only when cooled again, faster."]}, "run_times": ["r²SCAN+rVV10 relaxation, perturbation theory with a field and Allen–Feldman sums in our DFT code (100 atoms): 3,032 s on 16 vCPUs (AMD EPYC)."]}